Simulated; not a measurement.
{"formula": "C14H10F2N2", "space_group": "P2_1/c", "property": "electric field gradients and quadrupole couplings", "method": {"name": "r²SCAN+rVV10", "program": "dft", "known_error": "In our tests on 74 crystals, 83 quadrupole couplings of various elements lay typically 10% from the measured ones, and within 25% four times in five, though small ones can be far off."}, "notes": ["The gradients are for atoms at rest. Vzz is the tensor's principal value of largest size. A coupling is the size of eQVzz/h, for the isotope's tabulated quadrupole moment Q (Stone, IAEA, INDC(NDS)-0833, 2021). A site's number counts its element's sites in the structure's order.", "Our tests had no ²H, and no ¹⁴N in a molecule. Where water or a CH₃, NH₃ or NH₄ group turns, a measured coupling is an average, and can be far smaller.", "The remaining notes are on the crystal's structure and ground state.", "In a crystal of molecules, the gap in r²SCAN+rVV10 was typically 35 to 45% narrower than by G₀W₀ in our tests."], "caution": "Some of these results are doubtful; see the notes after them.", "structure": {"cell": {"a": 3.684, "b": 13.521, "c": 10.727, "beta": 90.34}, "sites": [["C", "4e", 0.0641, 0.1695, 0.2648], ["C", "4e", 0.107, 0.2298, 0.7848], ["C", "4e", 0.1842, 0.1061, 0.3573], ["C", "4e", 0.2731, 0.1939, 0.8936], ["C", "4e", 0.3223, 0.0882, 0.9084], ["C", "4e", 0.3457, 0.1382, 0.4671], ["C", "4e", 0.3924, 0.2387, 0.4842], ["H", "4e", 0.0601, 0.64, 0.3193], ["H", "4e", 0.0127, 0.1777, 0.7148], ["H", "4e", 0.2139, 0.0399, 0.8356], ["H", "4e", 0.4342, 0.0851, 0.5364], ["H", "4e", 0.4782, 0.7335, 0.4321], ["N", "4e", 0.4913, 0.0511, 0.0028], ["F", "4e", 0.1408, 0.0074, 0.3406]], "relaxed_in": "r²SCAN+rVV10", "starting_structure": "a measured one from the Crystallography Open Database"}, "values": {"sites": {"C1": {"Vzz_1e21_V_per_m2": 2.39, "asymmetry": 0.22}, "C2": {"Vzz_1e21_V_per_m2": 3.01, "asymmetry": 0.09}, "C3": {"Vzz_1e21_V_per_m2": -4.61, "asymmetry": 0.83}, "C4": {"Vzz_1e21_V_per_m2": 2.38, "asymmetry": 0.27}, "C5": {"Vzz_1e21_V_per_m2": 3.44, "asymmetry": 0.16}, "C6": {"Vzz_1e21_V_per_m2": 2.32, "asymmetry": 0.28}, "C7": {"Vzz_1e21_V_per_m2": 3.16, "asymmetry": 0.06}, "H1": {"Vzz_1e21_V_per_m2": 2.76, "asymmetry": 0.08, "isotope": "2H", "quadrupole_coupling_size_MHz": 0.191, "highest_NQR_line_MHz": 0.147}, "H2": {"Vzz_1e21_V_per_m2": 2.85, "asymmetry": 0.06, "isotope": "2H", "quadrupole_coupling_size_MHz": 0.197, "highest_NQR_line_MHz": 0.151}, "H3": {"Vzz_1e21_V_per_m2": 2.69, "asymmetry": 0.06, "isotope": "2H", "quadrupole_coupling_size_MHz": 0.186, "highest_NQR_line_MHz": 0.142}, "H4": {"Vzz_1e21_V_per_m2": 2.88, "asymmetry": 0.07, "isotope": "2H", "quadrupole_coupling_size_MHz": 0.199, "highest_NQR_line_MHz": 0.153}, "H5": {"Vzz_1e21_V_per_m2": 2.89, "asymmetry": 0.04, "isotope": "2H", "quadrupole_coupling_size_MHz": 0.2, "highest_NQR_line_MHz": 0.152}, "N": {"Vzz_1e21_V_per_m2": -9.94, "asymmetry": 0.15, "Vzz_axis": "at 40° to its shortest bond (to C)", "isotope": "14N", "quadrupole_coupling_size_MHz": 4.91, "highest_NQR_line_MHz": 3.86}, "F": {"Vzz_1e21_V_per_m2": 26.9, "asymmetry": 0.18}}}, "ground_state": {"method": "r²SCAN+rVV10", "program": "dft", "energy_above_hull_meV_per_atom": 338, "magnetic_order": "none"}, "notes_on_the_results": {"notes": ["Among the atoms of N, Vzz lies along 2 different directions.", "By Löwdin's projections, N's p orbital along the axis of Vzz holds 1.56 electrons, and the two across it 1.09 each on average. These counts move charge from anions to cations, so they compare only between sites with like neighbours, and to about 0.03 electron. In our tests such counts followed large changes of a gradient, but not always those of about 10%.", "Where the asymmetry is near 1, Vzz's sign and axis say little.", "The remaining notes are on the crystal's structure and ground state.", "Its volume ends 8% smaller than in the measured structure from which it began. The calculation leaves out thermal and zero-point expansion."]}, "run_times": {"this_property": ["r²SCAN+rVV10 single point with electric field gradients (56 atoms, 90 k-points): 21 s on 16 vCPUs (Intel Xeon).", "r²SCAN+rVV10 single point (56 atoms, 90 k-points): 28 s on 16 vCPUs (AMD EPYC).", "Together these used 13 vCPU-minutes."]}}